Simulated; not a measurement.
{"material": "Cr(110) on BeAl₂O₄(101) (olivine structure)", "family": "metal films on oxides and halides", "design": {"metal": "Cr(110)", "substrate": "BeAl2O4(101)"}, "interface": "Cr(110) on BeAl₂O₄(101) (olivine structure)", "metal_structure": "bcc", "model": "A clean film on a clean face, at 0 K. It is strained to a common cell with at least six of its atoms to a layer, and never to a smaller one or a multiple of that, even where the two lattices match, so it usually meets the face at many different sites. The work of adhesion is the work to part them, or twice the metal's surface energy if that is less. The contact angle follows from it by the Young–Dupré equation.", "method": "r²SCAN+rVV10 with PAW at 450 eV, in our DFT code. The learned potential PET-MAD searched for the face's reconstruction and the film's placing, and DFT relaxed the lowest that it found, with the ceramic's lower half held and the film's outer layers rigid. There is no dipole correction. Each material's crystal and surface energy, and an insulator's band edges, were calculated once beforehand, and aren't among this design's timed runs.", "check_against_measurements": {"summary": "The work of adhesion was compared with published wetting, mostly read at second hand (Harding 1970, Ogino 1973, Li 1992, Gladkikh 2015, and others). Nearly all is of liquid drops, whose works were divided by 0.78, the median ratio of the liquids' measured tensions to the calculated surface energies. On 46 pairs, changes were 0.73 J/m² off, against 0.84 for predicting none, but changes of substrate alone were no better than predicting none, and Fe, Co and Ni on silica came out about 1 J/m² too low. So the least change is supported only for a change of metal. A single contact angle, fitted to all pairs, does better, at 0.60. Pairs that reacted in the laboratory were left out, though some are allowed here, such as Ti on MgO. The angle was not scored, and the height and the barrier are unchecked. Three pairs that were found later, on Y₂O₃ and BaTiO₃, were missed by 0.4 to 0.6 J/m², and leave those figures nearly as they are. Only 16 of the listed crystals were compared, so the rest are unchecked, as are films of Sb, Bi and compounds.", "properties": {"work of adhesion": {"bar": "missed, with an error in a change of 0.73 J/m² where at most 0.45 was allowed, and 73% of signs right where 80% were needed", "least_change_taken_as_resolved": "0.8 J/m²"}}, "failed": {"a work of adhesion's change between two substrates": "an error in a change of 0.68 J/m², against a bar of 0.45 and 0.60 for predicting no change"}}, "warnings": ["To fit the cell, the film is strained by over 7% in one direction, far more than a thick film would hold. The work to part is that strained film's, while the metal's surface energy, which sets the contact angle and caps the work of adhesion, is the unstrained one.", "This method makes chromium far too magnetic, with 2.4 to 2.8 μB inside test films and a lattice constant of 2.945 Å in our DFT code, and 2.7 μB and 2.950 Å for the crystal in VASP, against a measured 0.62 μB and 2.884 Å (as quoted by Harris-Lee et al. 2021, arXiv:2103.02532). Held nonmagnetic, in cells of other strains, its surface energy was a quarter higher, and its work to part about 0.1 J/m² higher on three oxides and 1.0 higher on one nitride. So its values needn't be real chromium's.", "The pair was screened for reactions by a potential with no spin, which can miss this metal's."], "work_of_adhesion_J_per_m2": 1.75, "work_to_part_J_per_m2": 1.75, "work_to_part_before_sides_relax_J_per_m2": 3.01, "work_to_part_by_PET_MAD_J_per_m2": 1.6, "given_back_as_sides_relax_J_per_m2": {"film": 0.11, "ceramic": 1.15}, "contact_angle_degrees": 116, "metal_surface_energy_J_per_m2": 3.13, "ceramic_surface_energy_mean_of_both_faces_J_per_m2": 2.5, "first_layer_above_highest_ceramic_atom_angstrom": 1.6, "first_layer_to_nearest_ceramic_atom": {"Cr–Be": {"least_angstrom": 2.19, "mean_angstrom": 3.11, "film_atoms": 18, "film_atoms_near_the_least": 7, "near_means_within_angstrom": 0.35}, "Cr–O": {"least_angstrom": 2.05, "mean_angstrom": 2.46, "film_atoms": 18, "film_atoms_near_the_least": 10, "near_means_within_angstrom": 0.35}, "Cr–Al": {"least_angstrom": 2.62, "mean_angstrom": 3.09, "film_atoms": 18, "film_atoms_near_the_least": 8, "near_means_within_angstrom": 0.35}}, "in_the_top_angstrom_of_a_cell_of_the_bare_face": "2 Be and 4 O", "area_angstrom2": 113.3, "film_principal_strains": [0.0711, -0.0414], "angle_as_laid_between_film_shortest_in_plane_bond_and_face_shortest_repeat_degrees": 0.0, "k_mesh": [5, 2, 1], "electron_barrier_with_HSE06_edges_eV": 3.52, "ceramic_HSE06_gap_on_its_mesh_eV": 8.39, "barrier_range_over_the_middle_atoms_eV": 0.76, "barrier_definition": "The bulk's HSE06 conduction edge, lined up on the electrostatic potential at the slab's middle atoms, less the slab's r²SCAN+rVV10 Fermi level. The range is the span of those atoms' line-ups. That span is between single sites of a thin, relaxed slab, and isn't the mean's error. In 173 test designs the innermost atoms alone moved the mean by at most about 0.25 eV.", "bulk_HSE06_and_r2SCAN_edges_seconds_on_16_CPUs": 66, "crystals": ["BeAl₂O₄ is indexed in Pnma, with a = 9.386 Å, b = 5.464 Å, c = 4.415 Å, as DFT relaxed it. It started from the Crystallography Open Database's entry 9005861, which PET-MAD relaxed first."], "structure_relaxed_by_PET_MAD": {"cell_angstrom": [[0.0, 5.464, 0.0], [-20.745, 0.0, 0.0], [0.0, 0.0, 30.183]], "elements": ["Be", "Be", "O", "O", "O", "O", "Be", "Be", "O", "O", "O", "O", "Al", "Al", "Al", "Al", "O", "O", "O", "O", "O", "O", "O", "O", "Al", "Al", "Al", "Al", "Al", "Al", "Al", "Al", "O", "O", "O", "O", "O", "O", "O", "O", "Al", "Al", "Al", "Al", "O", "O", "O", "O", "Be", "Be", "O", "O", "O", "O", "Be", "Be", "Be", "Be", "O", "O", "O", "O", "Be", "Be", "O", "O", "O", "O", "Al", "Al", "Al", "Al", "O", "O", "O", "O", "O", "O", "O", "O", "Al", "Al", "Al", "Al", "Al", "Al", "Al", "Al", "O", "O", "O", "O", "O", "O", "O", "O", "Al", "Al", "Al", "Al", "O", "O", "O", "O", "Be", "Be", "O", "O", "O", "O", "Be", "Be", "Be", "Be", "O", "O", "O", "O", "Be", "Be", "O", "O", "O", "O", "Al", "Al", "Al", "Al", "O", "O", "O", "O", "O", "O", "O", "O", "Al", "Al", "Al", "Al", "Al", "Al", "Al", "Al", "O", "O", "O", "O", "O", "O", "O", "O", "Al", "Al", "Al", "Al", "O", "O", "O", "O", "Be", "Be", "O", "O", "O", "O", "Be", "Be", "Cr", "Cr", "Cr", "Cr", "Cr", "Cr", "Cr", "Cr", "Cr", "Cr", "Cr", "Cr", "Cr", "Cr", "Cr", "Cr", "Cr", "Cr", "Cr", "Cr", "Cr", "Cr", "Cr", "Cr", "Cr", "Cr", "Cr", "Cr", "Cr", "Cr", "Cr", "Cr", "Cr", "Cr", "Cr", "Cr", "Cr", "Cr", "Cr", "Cr", "Cr", "Cr", "Cr", "Cr", "Cr", "Cr", "Cr", "Cr", "Cr", "Cr", "Cr", "Cr", "Cr", "Cr", "Cr", "Cr", "Cr", "Cr", "Cr", "Cr", "Cr", "Cr", "Cr", "Cr", "Cr", "Cr", "Cr", "Cr", "Cr", "Cr", "Cr", "Cr"], "positions_angstrom": [[-4.685, 1.367, 5.5], [-15.057, 1.367, 5.5], [-4.823, 5.427, 5.797], [-15.195, 5.427, 5.797], [-4.823, 2.772, 5.797], [-15.195, 2.772, 5.797], [-7.535, 1.367, 6.229], [-17.907, 1.367, 6.229], [-9.052, 1.366, 6.188], [-19.424, 1.366, 6.188], [-9.594, 4.098, 6.244], [-19.966, 4.098, 6.244], [-0.918, 4.098, 6.787], [-11.29, 4.098, 6.787], [-5.936, 4.099, 6.508], [-16.309, 4.099, 6.508], [-2.63, 4.099, 6.742], [-13.003, 4.099, 6.742], [-2.621, 1.367, 6.972], [-12.994, 1.367, 6.972], [-7.116, 0.022, 6.949], [-17.489, 0.022, 6.949], [-7.116, 2.711, 6.95], [-17.488, 2.711, 6.95], [-9.011, 5.452, 7.374], [-19.384, 5.452, 7.374], [-9.011, 2.744, 7.374], [-19.384, 2.744, 7.374], [-3.685, 5.45, 7.411], [-14.057, 5.45, 7.411], [-3.685, 2.748, 7.412], [-14.057, 2.748, 7.412], [-0.466, 5.404, 7.964], [-10.838, 5.404, 7.964], [-0.466, 2.792, 7.964], [-10.838, 2.792, 7.964], [-4.872, 4.099, 7.986], [-15.244, 4.099, 7.986], [-4.85, 1.367, 8.235], [-15.222, 1.367, 8.235], [-1.513, 1.366, 8.574], [-11.885, 1.366, 8.574], [-6.643, 1.367, 8.639], [-17.016, 1.367, 8.639], [-8.539, 1.366, 8.664], [-18.912, 1.366, 8.664], [-8.842, 4.098, 8.751], [-19.215, 4.098, 8.751], [-0.083, 4.098, 8.95], [-10.455, 4.098, 8.95], [-2.877, 0.082, 9.176], [-13.25, 0.082, 9.176], [-2.877, 2.651, 9.176], [-13.249, 2.651, 9.176], [-5.576, 4.098, 9.389], [-15.948, 4.098, 9.389], [-3.826, 1.367, 9.554], [-14.198, 1.367, 9.554], [-6.537, 5.368, 9.787], [-16.91, 5.368, 9.787], [-6.537, 2.829, 9.787], [-16.91, 2.829, 9.787], [-9.226, 1.366, 10.092], [-19.598, 1.366, 10.092], [-0.539, 1.366, 10.186], [-10.911, 1.366, 10.186], [-0.815, 4.098, 10.292], [-11.187, 4.098, 10.292], [-2.761, 4.098, 10.375], [-13.133, 4.098, 10.375], [-7.964, 4.098, 10.407], [-18.336, 4.098, 10.407], [-4.586, 4.098, 10.731], [-14.959, 4.098, 10.731], [-4.471, 1.366, 10.99], [-14.843, 1.366, 10.99], [-8.955, 0.085, 11.11], [-19.328, 0.085, 11.11], [-8.955, 2.647, 11.11], [-19.328, 2.647, 11.11], [-0.453, 0.0, 11.482], [-10.825, 0.0, 11.482], [-0.453, 2.732, 11.482], [-10.825, 2.732, 11.482], [-5.639, 0.0, 11.482], [-16.011, 0.0, 11.482], [-5.639, 2.732, 11.482], [-16.011, 2.732, 11.482], [-2.313, 5.35, 11.901], [-12.697, 5.399, 11.884], [-2.306, 2.794, 11.902], [-12.704, 2.848, 11.876], [-6.801, 4.095, 11.954], [-17.17, 4.1, 12.01], [-6.69, 1.36, 12.253], [-17.066, 1.373, 12.262], [-3.309, 1.338, 12.555], [-13.677, 1.396, 12.536], [-8.522, 1.373, 12.547], [-18.903, 1.356, 12.595], [-0.087, 1.352, 12.735], [-10.461, 1.378, 12.693], [-0.356, 4.081, 12.84], [-10.748, 4.111, 12.802], [-2.034, 4.063, 12.896], [-12.406, 4.126, 12.851], [-4.728, 0.068, 13.164], [-15.12, 0.114, 13.179], [-4.727, 2.624, 13.152], [-15.115, 2.657, 13.201], [-7.48, 4.077, 13.343], [-17.916, 4.099, 13.386], [-5.649, 1.35, 13.566], [-16.085, 1.38, 13.613], [-8.425, 5.356, 13.729], [-18.758, 5.381, 13.832], [-8.419, 2.826, 13.746], [-18.778, 2.813, 13.831], [-0.805, 1.298, 14.134], [-11.104, 1.435, 14.09], [-2.448, 1.273, 14.256], [-12.783, 1.469, 14.189], [-2.693, 4.008, 14.337], [-13.077, 4.165, 14.283], [-4.642, 4.054, 14.334], [-14.952, 4.143, 14.29], [-9.793, 4.143, 14.4], [-20.237, 4.05, 14.507], [-6.46, 4.077, 14.662], [-16.742, 4.093, 14.901], [-6.329, 1.342, 14.98], [-16.748, 1.37, 15.049], [-0.501, 0.018, 15.18], [-10.816, 0.15, 15.098], [-0.516, 2.573, 15.198], [-10.796, 2.732, 15.099], [-2.38, -0.136, 15.606], [-12.661, 0.132, 15.48], [-2.405, 2.606, 15.584], [-12.624, 2.873, 15.522], [-7.56, 0.049, 15.366], [-18.006, 0.019, 15.581], [-7.541, 2.673, 15.414], [-18.036, 2.686, 15.572], [-4.266, 5.231, 15.86], [-14.52, 5.492, 15.888], [-4.272, 2.672, 15.817], [-14.634, 3.018, 16.034], [-8.588, 4.107, 15.97], [-19.086, 4.094, 16.002], [-8.633, 1.36, 15.952], [-19.03, 1.361, 16.25], [-5.229, 1.201, 16.517], [-15.552, 1.399, 16.557], [-20.786, 1.295, 16.504], [-10.313, 1.438, 16.439], [-2.013, 1.185, 16.848], [-12.299, 1.52, 16.649], [-2.374, 3.924, 16.895], [-12.477, 4.264, 16.732], [-4.098, 3.897, 16.85], [-14.015, 4.348, 17.017], [-6.659, -0.035, 17.119], [-16.876, -0.138, 17.103], [-6.747, 2.751, 17.207], [-16.916, 2.71, 17.117], [-7.574, 4.143, 17.228], [-16.148, 3.986, 16.496], [-5.384, 4.936, 18.84], [-3.191, 6.814, 18.759], [-7.73, 8.379, 19.0], [-12.398, 4.873, 18.742], [-9.97, 6.609, 19.003], [-14.696, 8.478, 18.955], [-19.51, 4.938, 18.744], [-16.892, 6.642, 18.76], [-21.56, 8.534, 18.797], [-5.36, 7.76, 18.839], [-3.082, 4.046, 18.877], [-7.694, 5.8, 18.893], [-12.161, 7.142, 18.621], [-9.838, 3.844, 18.815], [-14.615, 5.749, 18.983], [-19.429, 7.592, 18.745], [-16.907, 3.968, 18.788], [-21.604, 5.832, 18.784], [-6.555, 6.68, 20.721], [-4.254, 8.543, 20.693], [-8.837, 4.812, 20.704], [-13.462, 6.634, 20.689], [-11.15, 8.486, 20.658], [-15.817, 4.848, 20.704], [-20.406, 6.736, 20.65], [-18.105, 8.515, 20.617], [-22.726, 4.916, 20.689], [-4.262, 5.825, 20.637], [-22.727, 7.626, 20.656], [-6.539, 3.996, 20.715], [-11.182, 5.696, 20.726], [-8.861, 7.565, 20.785], [-13.474, 3.861, 20.666], [-18.109, 5.79, 20.623], [-15.824, 7.59, 20.692], [-20.42, 4.003, 20.615], [-5.419, 4.857, 22.6], [-3.114, 6.678, 22.6], [-7.724, 8.5, 22.6], [-12.334, 4.857, 22.6], [-10.029, 6.678, 22.6], [-14.639, 8.5, 22.6], [-19.249, 4.857, 22.6], [-16.944, 6.678, 22.6], [-21.554, 8.5, 22.6], [-5.419, 7.589, 22.6], [-3.114, 3.947, 22.6], [-7.724, 5.768, 22.6], [-12.334, 7.589, 22.6], [-10.029, 3.947, 22.6], [-14.639, 5.768, 22.6], [-19.249, 7.589, 22.6], [-16.944, 3.947, 22.6], [-21.554, 5.768, 22.6], [-6.572, 6.678, 24.683], [-4.267, 8.5, 24.683], [-8.877, 4.857, 24.683], [-13.487, 6.678, 24.683], [-11.182, 8.5, 24.683], [-15.792, 4.857, 24.683], [-20.402, 6.678, 24.683], [-18.097, 8.5, 24.683], [-22.707, 4.857, 24.683], [-4.267, 5.768, 24.683], [-22.707, 7.589, 24.683], [-6.572, 3.947, 24.683], [-11.182, 5.768, 24.683], [-8.877, 7.589, 24.683], [-13.487, 3.947, 24.683], [-18.097, 5.768, 24.683], [-15.792, 7.589, 24.683], [-20.402, 3.947, 24.683]]}, "structure_relaxed_by_DFT": {"cell_angstrom": [[0.0, 5.464, 0.0], [-20.745, 0.0, 0.0], [0.0, 0.0, 30.183]], "elements": ["Be", "Be", "O", "O", "O", "O", "Be", "Be", "O", "O", "O", "O", "Al", "Al", "Al", "Al", "O", "O", "O", "O", "O", "O", "O", "O", "Al", "Al", "Al", "Al", "Al", "Al", "Al", "Al", "O", "O", "O", "O", "O", "O", "O", "O", "Al", "Al", "Al", "Al", "O", "O", "O", "O", "Be", "Be", "O", "O", "O", "O", "Be", "Be", "Be", "Be", "O", "O", "O", "O", "Be", "Be", "O", "O", "O", "O", "Al", "Al", "Al", "Al", "O", "O", "O", "O", "O", "O", "O", "O", "Al", "Al", "Al", "Al", "Al", "Al", "Al", "Al", "O", "O", "O", "O", "O", "O", "O", "O", "Al", "Al", "Al", "Al", "O", "O", "O", "O", "Be", "Be", "O", "O", "O", "O", "Be", "Be", "Be", "Be", "O", "O", "O", "O", "Be", "Be", "O", "O", "O", "O", "Al", "Al", "Al", "Al", "O", "O", "O", "O", "O", "O", "O", "O", "Al", "Al", "Al", "Al", "Al", "Al", "Al", "Al", "O", "O", "O", "O", "O", "O", "O", "O", "Al", "Al", "Al", "Al", "O", "O", "O", "O", "Be", "Be", "O", "O", "O", "O", "Be", "Be", "Cr", "Cr", "Cr", "Cr", "Cr", "Cr", "Cr", "Cr", "Cr", "Cr", "Cr", "Cr", "Cr", "Cr", "Cr", "Cr", "Cr", "Cr", "Cr", "Cr", "Cr", "Cr", "Cr", "Cr", "Cr", "Cr", "Cr", "Cr", "Cr", "Cr", "Cr", "Cr", "Cr", "Cr", "Cr", "Cr", "Cr", "Cr", "Cr", "Cr", "Cr", "Cr", "Cr", "Cr", "Cr", "Cr", "Cr", "Cr", "Cr", "Cr", "Cr", "Cr", "Cr", "Cr", "Cr", "Cr", "Cr", "Cr", "Cr", "Cr", "Cr", "Cr", "Cr", "Cr", "Cr", "Cr", "Cr", "Cr", "Cr", "Cr", "Cr", "Cr"], "positions_angstrom": [[-4.685, 1.367, 5.5], [-15.057, 1.367, 5.5], [-4.823, 5.427, 5.797], [-15.195, 5.427, 5.797], [-4.823, 2.772, 5.797], [-15.195, 2.772, 5.797], [-7.535, 1.367, 6.229], [-17.907, 1.367, 6.229], [-9.052, 1.366, 6.188], [-19.424, 1.366, 6.188], [-9.594, 4.098, 6.244], [-19.966, 4.098, 6.244], [-0.918, 4.098, 6.787], [-11.29, 4.098, 6.787], [-5.936, 4.099, 6.508], [-16.309, 4.099, 6.508], [-2.63, 4.099, 6.742], [-13.003, 4.099, 6.742], [-2.621, 1.367, 6.972], [-12.994, 1.367, 6.972], [-7.116, 0.022, 6.949], [-17.489, 0.022, 6.949], [-7.116, 2.711, 6.95], [-17.488, 2.711, 6.95], [-9.011, 5.452, 7.374], [-19.384, 5.452, 7.374], [-9.011, 2.744, 7.374], [-19.384, 2.744, 7.374], [-3.685, 5.45, 7.411], [-14.057, 5.45, 7.411], [-3.685, 2.748, 7.412], [-14.057, 2.748, 7.412], [-0.466, 5.404, 7.964], [-10.838, 5.404, 7.964], [-0.466, 2.792, 7.964], [-10.838, 2.792, 7.964], [-4.872, 4.099, 7.986], [-15.244, 4.099, 7.986], [-4.85, 1.367, 8.235], [-15.222, 1.367, 8.235], [-1.513, 1.366, 8.574], [-11.885, 1.366, 8.574], [-6.643, 1.367, 8.639], [-17.016, 1.367, 8.639], [-8.539, 1.366, 8.664], [-18.912, 1.366, 8.664], [-8.842, 4.098, 8.751], [-19.215, 4.098, 8.751], [-0.083, 4.098, 8.95], [-10.455, 4.098, 8.95], [-2.877, 0.082, 9.176], [-13.25, 0.082, 9.176], [-2.877, 2.651, 9.176], [-13.249, 2.651, 9.176], [-5.576, 4.098, 9.389], [-15.948, 4.098, 9.389], [-3.826, 1.367, 9.554], [-14.198, 1.367, 9.554], [-6.537, 5.368, 9.787], [-16.91, 5.368, 9.787], [-6.537, 2.829, 9.787], [-16.91, 2.829, 9.787], [-9.226, 1.366, 10.092], [-19.598, 1.366, 10.092], [-0.539, 1.366, 10.186], [-10.911, 1.366, 10.186], [-0.815, 4.098, 10.292], [-11.187, 4.098, 10.292], [-2.761, 4.098, 10.375], [-13.133, 4.098, 10.375], [-7.964, 4.098, 10.407], [-18.336, 4.098, 10.407], [-4.586, 4.098, 10.731], [-14.959, 4.098, 10.731], [-4.471, 1.366, 10.99], [-14.843, 1.366, 10.99], [-8.955, 0.085, 11.11], [-19.328, 0.085, 11.11], [-8.955, 2.647, 11.11], [-19.328, 2.647, 11.11], [-0.453, 0.0, 11.482], [-10.825, 0.0, 11.482], [-0.453, 2.732, 11.482], [-10.825, 2.732, 11.482], [-5.639, 0.0, 11.482], [-16.011, 0.0, 11.482], [-5.639, 2.732, 11.482], [-16.011, 2.732, 11.482], [-2.315, 5.356, 11.881], [-12.699, 5.397, 11.858], [-2.311, 2.798, 11.881], [-12.703, 2.841, 11.852], [-6.802, 4.096, 11.946], [-17.177, 4.098, 11.996], [-6.691, 1.363, 12.238], [-17.071, 1.371, 12.245], [-3.31, 1.342, 12.556], [-13.677, 1.391, 12.532], [-8.524, 1.378, 12.557], [-18.902, 1.354, 12.603], [-0.092, 1.353, 12.726], [-10.464, 1.378, 12.684], [-0.361, 4.083, 12.826], [-10.748, 4.11, 12.783], [-2.04, 4.068, 12.887], [-12.407, 4.122, 12.834], [-4.73, 0.073, 13.15], [-15.121, 0.107, 13.159], [-4.728, 2.629, 13.141], [-15.118, 2.657, 13.172], [-7.487, 4.084, 13.34], [-17.917, 4.095, 13.377], [-5.654, 1.356, 13.559], [-16.078, 1.376, 13.598], [-8.43, 5.364, 13.715], [-18.767, 5.375, 13.811], [-8.424, 2.832, 13.732], [-18.786, 2.81, 13.811], [-0.803, 1.308, 14.133], [-11.1, 1.432, 14.088], [-2.45, 1.288, 14.232], [-12.784, 1.456, 14.16], [-2.703, 4.021, 14.318], [-13.07, 4.16, 14.247], [-4.653, 4.062, 14.33], [-14.946, 4.136, 14.285], [-9.81, 4.147, 14.4], [-20.243, 4.053, 14.508], [-6.468, 4.088, 14.651], [-16.755, 4.086, 14.876], [-6.341, 1.356, 14.963], [-16.746, 1.36, 15.02], [-0.509, 0.025, 15.165], [-10.822, 0.144, 15.072], [-0.522, 2.584, 15.176], [-10.807, 2.731, 15.072], [-2.379, -0.118, 15.586], [-12.659, 0.119, 15.464], [-2.412, 2.62, 15.566], [-12.635, 2.856, 15.49], [-7.578, 0.063, 15.361], [-17.995, 0.01, 15.556], [-7.556, 2.687, 15.415], [-18.032, 2.674, 15.546], [-4.272, 5.258, 15.827], [-14.528, 5.473, 15.834], [-4.291, 2.705, 15.809], [-14.648, 3.006, 15.92], [-8.602, 4.12, 15.947], [-19.082, 4.085, 15.989], [-8.642, 1.375, 15.944], [-19.022, 1.345, 16.209], [-5.249, 1.224, 16.473], [-15.53, 1.394, 16.505], [-20.778, 1.306, 16.506], [-10.328, 1.445, 16.446], [-2.054, 1.216, 16.82], [-12.316, 1.506, 16.631], [-2.385, 3.944, 16.89], [-12.503, 4.238, 16.704], [-4.11, 3.946, 16.818], [-14.043, 4.311, 16.962], [-6.691, -0.015, 17.115], [-16.87, -0.153, 17.093], [-6.769, 2.783, 17.22], [-16.902, 2.689, 17.103], [-7.634, 4.158, 17.231], [-16.147, 3.964, 16.475], [-5.434, 4.918, 18.836], [-3.216, 6.805, 18.695], [-7.739, 8.444, 19.079], [-12.332, 4.691, 18.756], [-10.0, 6.601, 19.037], [-14.611, 8.379, 18.967], [-19.398, 4.867, 18.658], [-16.957, 6.636, 18.753], [-21.626, 8.568, 18.72], [-5.461, 7.719, 18.869], [-3.142, 4.073, 18.891], [-7.745, 5.85, 18.906], [-12.258, 7.318, 18.646], [-9.95, 3.891, 18.81], [-14.623, 5.672, 18.972], [-19.36, 7.576, 18.747], [-16.965, 3.936, 18.787], [-21.653, 5.852, 18.834], [-6.578, 6.663, 20.966], [-4.285, 8.53, 20.912], [-8.892, 4.816, 20.978], [-13.474, 6.607, 20.934], [-11.198, 8.456, 20.918], [-15.825, 4.83, 20.935], [-20.435, 6.692, 20.86], [-18.124, 8.468, 20.86], [-22.733, 4.886, 20.923], [-4.284, 5.817, 20.902], [-22.739, 7.623, 20.893], [-6.578, 3.962, 20.97], [-11.203, 5.707, 20.946], [-8.893, 7.555, 21.008], [-13.48, 3.88, 20.942], [-18.127, 5.732, 20.854], [-15.824, 7.555, 20.933], [-20.433, 3.958, 20.841], [-5.436, 4.84, 23.005], [-3.131, 6.661, 23.005], [-7.741, 8.482, 23.005], [-12.351, 4.84, 23.005], [-10.046, 6.661, 23.005], [-14.656, 8.482, 23.005], [-19.266, 4.84, 23.005], [-16.961, 6.661, 23.005], [-21.571, 8.482, 23.005], [-5.436, 7.572, 23.005], [-3.131, 3.929, 23.005], [-7.741, 5.75, 23.005], [-12.351, 7.572, 23.005], [-10.046, 3.929, 23.005], [-14.656, 5.75, 23.005], [-19.266, 7.572, 23.005], [-16.961, 3.929, 23.005], [-21.571, 5.75, 23.005], [-6.588, 6.661, 25.088], [-4.283, 8.482, 25.088], [-8.893, 4.84, 25.088], [-13.503, 6.661, 25.088], [-11.198, 8.482, 25.088], [-15.808, 4.84, 25.088], [-20.418, 6.661, 25.088], [-18.113, 8.482, 25.088], [-22.723, 4.84, 25.088], [-4.283, 5.75, 25.088], [-22.723, 7.572, 25.088], [-6.588, 3.929, 25.088], [-11.198, 5.75, 25.088], [-8.893, 7.572, 25.088], [-13.503, 3.929, 25.088], [-18.113, 5.75, 25.088], [-15.808, 7.572, 25.088], [-20.418, 3.929, 25.088]]}, "run_times": ["search of a film's placings with PET-MAD (240 atoms): 276 s on 16 vCPUs (AMD EPYC).", "r²SCAN+rVV10 relaxation of a slab in our DFT code (240 atoms): 2,346 s on 60 vCPUs (Intel Xeon).", "r²SCAN+rVV10 relaxation of a slab in our DFT code, 6 runs (72 to 168 atoms): 153 to 2,551 s each on 16 vCPUs (AMD EPYC, Intel Xeon).", "r²SCAN+rVV10 levels of a slab in our DFT code (240 atoms): 397 s on 60 vCPUs (Intel Xeon)."]}